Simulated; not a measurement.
{"formula": "Sc4GeTe4", "space_group": "C2/m", "property": "Seebeck coefficient against doping and temperature", "of": {"carriers": "holes"}, "method": {"name": "Boltzmann equation at a constant relaxation time, on HSE06's bands with spin–orbit coupling, as our own script fitted them to its levels and r²SCAN's", "program": "The DFT code and BoltzTraP2 26.3.1", "known_error": "In our tests on five undoped semimetals at 300 K, it had the wrong sign in two, and missed the measured coefficients by 8 to 79 μV/K, while it gave another, Fe₂VAl, a false gap of about 1 eV. In later tests with the DFT code on ScAs and WSi₂, whose bands overlap by over 1 eV, it had the right signs, and missed their small coefficients by up to 7 μV/K. Our only test on a doped crystal whose bands overlap by over 0.1 eV in r²SCAN was Cu₃SbSe₄, which is really a semiconductor, and there it missed measured coefficients by up to 370 μV/K. Our checks add no k-points between the lines that a note describes, so a value can occasionally be off by several times what they show, above all where many bands cross near an edge, as in a supercell."}, "notes": ["Each mass is that of one parabolic band with as many holes and the same conductivity or Seebeck coefficient. Those are of the holes alone, and count the undoped crystal's own among them.", "The values without an axis are for grains of all orientations side by side. In so low a symmetry the axes are the conductivity's principal ones, which are found anew at each doping and temperature.", "While one sign of carrier conducts, the coefficient depends on how the relaxation time changes with energy, and not on its length. The second set of values has scattering in proportion to the density of states, which in doped crystals missed measurements by more, nearly always falling short, and sometimes had the wrong sign. Among undoped semimetals it had the measured sign in CoSi, NbP, NbAs, TaAs and ScAs, but on r²SCAN's bands not in Fe₂VAl.", "Doping only moves the Fermi level in the static crystal's bands, which is crude at 10²¹ per cm³. Phonon drag and polarons are left out, and whether the crystal can be so doped or so heated isn't calculated."], "caution": "Some of these results are doubtful; see the notes after them.", "values": {"net_doping_per_cm3": [1e+18, 1e+19, 1e+20, 1e+21], "seebeck_coefficient_microvolt_per_K": {"300 K": [-21, -21, -10, 12], "600 K": [-31, -30, -13, 26], "900 K": [-34, -32, -15, 38]}, "seebeck_coefficient_with_scattering_by_density_of_states_microvolt_per_K": {"300 K": [12, 13, 24, -9], "600 K": [26, 27, 35, -13], "900 K": [30, 30, 34, -14]}, "seebeck_coefficient_by_axis_microvolt_per_K": {"best conducting": {"300 K": [-23, -22, -16, 15], "600 K": [-34, -33, -20, 29], "900 K": [-38, -37, -22, 43]}, "second": {"300 K": [-26, -25, -9, 13], "600 K": [-39, -38, -17, 27], "900 K": [-45, -43, -23, 40]}, "third": {"300 K": [-15, -14, -3, 9], "600 K": [-18, -17, -1, 19], "900 K": [-16, -14, 1, 29]}}, "conductivity_over_relaxation_time_1e18_per_ohm_m_s": {"300 K": [27, 27, 25, 59], "600 K": [29, 29, 27, 59], "900 K": [33, 32, 31, 57]}, "conductivity_over_relaxation_time_by_axis_1e18_per_ohm_m_s": {"best conducting": {"300 K": [30, 30, 27, 63], "600 K": [32, 31, 29, 63], "900 K": [34, 34, 33, 62]}, "second": {"300 K": [27, 26, 24, 59], "600 K": [30, 30, 28, 59], "900 K": [34, 34, 32, 58]}, "third": {"300 K": [24, 24, 23, 55], "600 K": [26, 26, 25, 54], "900 K": [29, 29, 29, 53]}}, "undoped_seebeck_coefficient_microvolt_per_K": {"300 K": -22, "600 K": -31, "900 K": -34}, "undoped_seebeck_coefficient_with_scattering_by_density_of_states_microvolt_per_K": {"300 K": 12, "600 K": 26, "900 K": 30}, "undoped_seebeck_coefficient_by_axis_microvolt_per_K": {"best conducting": {"300 K": -23, "600 K": -34, "900 K": -38}, "second": {"300 K": -26, "600 K": -39, "900 K": -45}, "third": {"300 K": -15, "600 K": -18, "900 K": -16}}, "undoped_conductivity_over_relaxation_time_1e18_per_ohm_m_s": {"300 K": 27, "600 K": 29, "900 K": 33}, "undoped_conductivity_over_relaxation_time_by_axis_1e18_per_ohm_m_s": {"best conducting": {"300 K": 30, "600 K": 32, "900 K": 34}, "second": {"300 K": 27, "600 K": 30, "900 K": 34}, "third": {"300 K": 24, "600 K": 26, "900 K": 29}}, "undoped_carriers_of_each_sign_per_cm3": {"300 K": 1.3e+20, "600 K": 1.5e+20, "900 K": 1.8e+20}, "fermi_level_below_the_valence_band_top_eV": {"300 K": [0.35, 0.35, 0.39, 0.84], "600 K": [0.36, 0.36, 0.4, 0.83], "900 K": [0.37, 0.38, 0.42, 0.82]}, "conductivity_mass_in_electron_masses": {"300 K": [0.25, 0.25, 0.27, 0.48], "600 K": [0.27, 0.27, 0.28, 0.48], "900 K": [0.29, 0.29, 0.3, 0.49]}, "seebeck_mass_in_electron_masses": {"300 K": [0.3, 0.3, 0.32, 0.41], "600 K": [0.32, 0.32, 0.33, 0.43], "900 K": [0.33, 0.33, 0.34, 0.43]}, "highest_power_factor_over_relaxation_time_1e10_W_per_m_K2_s": {"300 K": 1.3, "600 K": 4.2, "900 K": 8.2}, "doping_at_that_power_factor_per_cm3": {"300 K": 4e+20, "600 K": 6e+20, "900 K": 9e+20}, "seebeck_coefficient_at_that_power_factor_microvolt_per_K": {"300 K": 20, "600 K": 32, "900 K": 39}, "overlap_of_these_bands_eV": 0.48}, "structure": {"cell": {"a": 13.596, "b": 4.059, "c": 10.013, "beta": 120.19}, "sites": [["Sc", "4i", 0.1911, 0, 0.2891], ["Sc", "4i", 0.4105, 0, 0.0923], ["Ge", "2a", 0, 0, 0], ["Te", "4i", 0.1949, 0, 0.799], ["Te", "4i", 0.3987, 0, 0.5968]], "relaxed_in": "r²SCAN+rVV10", "starting_structure": "a calculated one from the Alexandria database"}, "ground_state": {"method": "r²SCAN+rVV10", "program": "dft", "energy_above_hull_meV_per_atom": 3, "magnetic_order": "none"}, "notes_on_the_results": {"notes": ["The bands are r²SCAN's, corrected by a fit to HSE06's own levels at 41 k-points. Near the edges the fit misses a point that is left out of it by about 3 meV, on average.", "The bands have an overlap of 0.48 eV, against an overlap of 0.60 eV in r²SCAN with spin–orbit coupling. A narrow gap or an overlap can change much with the method, and these results with it. HSE06 was made self-consistent on a thin k-mesh, which can widen a narrow gap by about 0.05 eV.", "Within 0.3 eV of their top, the valence bands have maxima at Γ (one valley) and at Γ (one valley, 0.09 eV lower).", "The sums count the calculated bands' states within 1.2 eV of the band edges, with BoltzTraP2's limit on the Fermi function's argument (fd._FD_XMAX) set to 60. For the second set, our script finds the mean squared velocity at each energy in bins of 0.005 meV, on up to eight randomly shifted k-meshes.", "BoltzTraP2 interpolated the bands from 1,948 k-points that symmetry leaves distinct, and misses further points near the edges by about 2 meV. The crystal's lattice planes lie up to 8.7 Å apart, so each k-point near a band edge was put on a line of 12 across the zone, at right angles to those planes. As a check, the sums were repeated with lines of half as many, and with a Fourier series that is smoother from one line to the next, and on a coarser mesh of the interpolated bands, each time with other random shifts. That changes the given tables of Seebeck coefficients and conductivities by 1% or less, with a coefficient's size taken as at least 86 μV/K and at most 500.", "If the real crystal has a gap, even HSE06 may leave it too narrow or closed, since the structure was relaxed without one, which can move the bonds that set it.", "The undoped crystal's own electrons and holes change the coefficient by 10 μV/K or more up to 10²⁰ per cm³ at 300 K, up to 10²⁰ at 600 K and up to 10²⁰ at 900 K, and the second set's often at heavier doping and lower temperature too. Those values, of which some even have their sign reversed, hang on the overlap, and on giving electrons and holes the same relaxation time.", "The undoped values hang on the overlap, and the coefficient above all on the assumption that electrons and holes have the same relaxation time. At 300, 600 and 900 K the two sets disagree even in its sign, so the bands alone don't settle it.", "The highest power factor is sought among the dopings of 10¹⁷ to 10²¹ per cm³ that give the coefficient the carriers' own sign, and leave the Fermi level within 0.5 eV of the overlap. At 300, 600 and 900 K its coefficient is under 100 μV/K in size, so the carriers' own conduction of heat would leave a poor thermoelectric.", "The remaining notes are on the crystal's structure and ground state.", "Spin–orbit coupling takes the ground state's density of states at the Fermi level from 0.09 to 0.12 per eV per atom."]}, "run_times": {"this_property": ["r²SCAN single point (9 atoms, 48 k-points): 9 s on 4 vCPUs (AMD EPYC).", "r²SCAN single point (9 atoms, 400 k-points): 13 s on 16 vCPUs (AMD EPYC).", "r²SCAN single point with band energies (9 atoms, 200 k-points, bands at 239 k-points): 25 s on 16 vCPUs (AMD EPYC).", "r²SCAN single point with band energies (9 atoms, 200 k-points, bands at 12 k-points): 28 s on 4 vCPUs (AMD EPYC).", "r²SCAN+SOC single point with band energies, 24 runs (9 atoms, 216 k-points): from 29 s (bands at 13 k-points) to 3.2 min (bands at 111 k-points) on 16 vCPUs, summing to 28 min.", "Gaussian-process model of a hybrid's correction to the bands, 3 runs: 2 to 3 s each on 4 vCPUs (AMD EPYC), summing to 7 s.", "HSE06+SOC single point with band energies, 2 runs (9 atoms, 24 k-points, light settings): 14 min (bands at 12 k-points) and 16 min (bands at 18 k-points) on 16 vCPUs (AMD EPYC).", "BoltzTraP2, band interpolation and Boltzmann transport, 3 runs (9 atoms, 9 bands): from 85 s (1,561 irreducible k-points) to 2.1 min (1,948 irreducible k-points) on 16 vCPUs, summing to 5.6 min.", "BoltzTraP2, band interpolation and Boltzmann transport (9 atoms, 9 bands, 1,948 irreducible k-points): 53 s on 4 vCPUs (Intel Xeon).", "BoltzTraP2, band interpolation and search for valleys (9 atoms, 9 bands, 621 irreducible k-points): 31 s on 4 vCPUs (Intel Xeon).", "Together these used 17 vCPU-hours."]}}